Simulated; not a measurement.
{"formula": "Sc2GeSe", "space_group": "R-3m", "property": "electron–phonon coupling and superconductivity", "method": {"name": "Harmonic phonons and their coupling to the electrons by linear response in r²SCAN, without spin–orbit coupling, and then the isotropic Eliashberg equations, with an assumed μ* of 0.13, the conventional value (arXiv:cond-mat/9604124), which we take at the phonons' root mean square energy", "program": "dft", "known_error": "In our tests on 39 superconductors it gave 0.3 to 5.5 times the measured transition temperature, and typically 1.3 times, on 20 its λ was typically 1.5 times the value inferred from experiment, and a few metals that hardly superconduct, or don't, got transitions of up to 12 K."}, "notes": ["The mesh of phonons stands for a supercell 11 Å wide. The electrons' smearing of 0.4 eV, with which the phonons were calculated, can hide a weak charge-density wave. For the sums over the Fermi surface, the phonons and their coupling were interpolated onto a much denser mesh.", "With an eighth of the points on the mesh for the Fermi surface, λ comes out within 1%. The full mesh's density of states is within 3% of the converged one. The phonons' own mesh wasn't refined. At q = (0, 0, 1.5) and q = (0.5, 0, 0.5) in the reciprocal axes of the cell that is given, where a distortion would double the primitive cell, the phonons are merely interpolated, so an instability there could be missed.", "A transition temperature of zero means that none was found down to 0.1 K."], "structure": {"cell": {"a": 3.874, "c": 19.297}, "sites": [["Sc", "6c", 0, 0, 0.2547], ["Ge", "3a", 0, 0, 0], ["Se", "3b", 0, 0, 0.5]], "relaxed_in": "r²SCAN", "starting_structure": "a calculated one from the Alexandria database"}, "values": {"electron_phonon_coupling_lambda": 0.13, "lambda_by_the_element_that_moves": {"Sc": 0.07, "Ge": 0.03, "Se": 0.02}, "three_lowest_branches_share_of_lambda_percent": 20, "most_strongly_coupled_share_of_the_zone_that_gives_half_of_lambda_percent": 17, "superconducting_temperature_K": 0.0, "superconducting_temperature_at_other_mu_star_K": {"0.10": 0, "0.16": 0}, "superconducting_temperature_anisotropic_K": 0.0, "sommerfeld_coefficient_with_phonon_enhancement_mJ_per_K2_per_mol_of_formula_units": 1.6, "states_of_both_spins_at_fermi_level_per_eV_per_atom": 0.15, "plasma_energy_eV": 2.5, "root_mean_square_fermi_speed_1e6_m_per_s": 0.57, "coupling_weighted_logarithmic_mean_phonon_energy_meV": 22, "coupling_weighted_root_mean_square_phonon_energy_meV": 25, "lambda_times_mean_square_phonon_energy_meV2": 79, "phonon_energy_below_which_half_of_lambda_lies_meV": 28, "highest_phonon_energy_meV": 35}, "ground_state": {"method": "r²SCAN", "program": "dft", "energy_above_hull_meV_per_atom": 2, "magnetic_order": "none"}, "run_times": {"this_property": ["r²SCAN single point (4 atoms, 108 k-points): 3 s on 4 vCPUs (AMD EPYC 9R45).", "r²SCAN relaxation (4 atoms, 500 k-points, 3 steps): 11 s on 4 vCPUs (AMD EPYC).", "r²SCAN relaxation (4 atoms, 2,916 k-points, 2 steps): 9 s on 16 vCPUs (Intel Xeon 6975P-C).", "r²SCAN DFPT electron–phonon coupling with its ground state, Boltzmann resistivity and Eliashberg equations (4 atoms, 432 k-points, 16-point q-mesh, 8,192-point fine k- and q-mesh): 7.7 min on 16 vCPUs (AMD EPYC).", "Together these used 2.1 vCPU-hours."]}}